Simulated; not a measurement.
{"formula": "Cu4Zr7S16", "space_group": "R3m", "property": "point defect", "of": {"defect": "N on S's site", "site": ["S", "3a", 0, 0, 0.4304]}, "method": {"name": "HSE06 supercell at one k-point, with the atoms held where r²SCAN left them after a search in PBEsol, and corrected for its size", "program": "VASP 6.6.1, with our DFT code for the band gap and the permittivities, and pydefect 0.10.1 for the correction"}, "notes": ["Only the nearest neighbours are listed, so longer bonds may be left out.", "A shallow level's depth isn't the hybrid's own, since the model takes its mass and permittivity from the study in r²SCAN.", "The remaining notes are on the crystal's structure and ground state.", "r²SCAN puts Cu's and Ag's filled d levels too high, so such a compound's gap is typically 0.6 to 1.1 eV too narrow, and can close."], "caution": "Some of these results are doubtful; see the notes after them.", "values": {"host_band_gap_eV": 1.09, "stable_charges": [0, -1], "transition_levels": [{"charges": "0/-1", "above_valence_band_eV": 0.02, "below_conduction_band_eV": 1.07, "kind": "shallow acceptor"}]}, "structure": {"cell": {"a": 7.424, "c": 35.788}, "sites": [["Cu", "3a", 0, 0, 0], ["Cu", "3a", 0, 0, 0.119], ["Cu", "3a", 0, 0, 0.2866], ["Cu", "3a", 0, 0, 0.6202], ["Zr", "3a", 0, 0, 0.8099], ["Zr", "9b", 0.1616, 0.8384, 0.3891], ["Zr", "9b", 0.1676, 0.8324, 0.8931], ["S", "3a", 0, 0, 0.1845], ["S", "3a", 0, 0, 0.4304], ["S", "3a", 0, 0, 0.6838], ["S", "3a", 0, 0, 0.9341], ["S", "9b", 0.1612, 0.8388, 0.7658], ["S", "9b", 0.1678, 0.8322, 0.2642], ["S", "9b", 0.1694, 0.8306, 0.0176], ["S", "9b", 0.1743, 0.8257, 0.5178]], "relaxed_in": "r²SCAN", "starting_structure": "a guess, made by putting other elements into another crystal's structure, and relaxing or resizing it with learned potentials"}, "ground_state": {"method": "r²SCAN", "program": "our DFT code", "energy_above_hull_meV_per_atom": 0, "magnetic_order": "none"}, "notes_on_the_results": {"notes": ["Charges from +1 to −1 were calculated, in a supercell of 81 atoms whose images lie 12.7 Å apart. There, at one mean-value k-point, away from Γ, VASP relaxed twelve defect structures with PBEsol, and then, with r²SCAN, the best at each charge that the defect held. A relaxation stops, often at its first step in the second functional, once it is predicted to gain under 4 meV more in the first or 8 meV in the second, and that gain is counted. One that runs out of steps may have up to 50 meV left. The size correction (after Kumagai and Oba) uses a static permittivity of 18 to 30 by axis, from our DFT code's perturbation theory with r²SCAN. That functional gives this crystal a direct gap of only 0.46 eV, so the permittivity is a rough one, from a coarse k-mesh that avoids the points of high symmetry. Of three sites it is on the one that is lowest at a charge of −1, by 0.64 and 0.87 eV in PBEsol. Its other charges were started only there, and on another site its levels may differ. Of the eight sites that S has, only three were calculated.", "VASP then ran HSE06 on two of the defect's structures and on the perfect cell, with the atoms held. Those are the states that were stable in r²SCAN or might become so, and the hybrid hasn't tested any other charge. The valence-band top is the perfect cell's highest level, moved by r²SCAN's step from its k-point to the true top, and the gap of 1.1 eV is HSE06's by our DFT code.", "As the Fermi level rises through the gap, the defect's charge goes from 0 to −1. (0/−1) is shallow: no deeper state of its hole was found, and a hydrogen-like model with a calculated band mass of 0.92 free-electron masses binds it by roughly 0.019 eV. No positive state was found to be stable in the gap.", "Counting from the valence-band top, the study from r²SCAN's energies, in the same gap, has (0/−1) shallow, about 0.019 eV from the valence-band top by a hydrogen-like model.", "At a charge of −1, it has 3 Zr at 2.05 Å, where S had 3 Zr at 2.55 Å, and lies 0.7 Å off the site.", "In HSE06 some of the charge is in a band at a charge of 0, so that state is left out.", "These further numbers aren't settled. A state at a charge of 0 isn't counted, since some of the charge is in a band. If it is counted, then by HSE06's own states, at 0 and −1, (0/−1) lies 0.11 eV above the valence-band top. The energy of so spread a hole depends on the cell. At its one k-point, the perfect crystal's highest filled level lies 0.06 eV below the valence-band top, and the hole gains up to 0.08 eV by exchange with itself."], "on_the_method": {"known_error": "Only two deep acceptors' levels were checked, which were 0.06 and 0.13 eV deeper than measured."}}, "run_times": {"this_property": ["Our DFT code, r²SCAN single point (27 atoms, 25 k-points): 12 s on 4 vCPUs (AMD EPYC).", "Our DFT code, HSE06 single point (27 atoms, 32 k-points): 97 s on 32 vCPUs (Intel Xeon).", "Our DFT code, r²SCAN single point with band energies (27 atoms, 32 k-points, bands at 4 k-points): 12 s on 4 vCPUs (AMD EPYC).", "Our DFT code, r²SCAN DFPT permittivity and Born charges with their ground state (27 atoms, 25 k-points): 15 min on 16 vCPUs (AMD EPYC).", "Our DFT code, r²SCAN DFPT Γ-point phonons with their ground state (27 atoms, 25 k-points): 4.1 h on 16 vCPUs (Intel Xeon).", "pydefect, finite-size charge corrections, 12 runs: 2 to 3 s each on 4 vCPUs (AMD EPYC), summing to 30 s.", "Its runs, timed or not, include those on the perfect crystal, and the semilocal search for the defect's structures."]}}